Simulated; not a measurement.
{"material": "amorphous Zn₀.₇Zr₀.₃O₁.₃ on Si", "family": "amorphous insulators on silicon, germanium and other cubic channels", "design": {"channel": "Si", "host": "Zn", "guest": "Zr", "share": 0.3, "nitrogen": 0}, "what": "one cell of amorphous Zn₀.₇Zr₀.₃O₁.₃", "formula": "Zn37Zr16O69", "method": "Quenched from the melt with the learned potential PET-MAD, which also gave the vibrations, and relaxed with its cell in r²SCAN (our DFT code). The gap with vibrations is from one snapshot, so its difference from the gap at rest is noisy. A gap is at Γ. It passes over one filled level for every 20 anions, and up to as many empty ones that are spread over fewer than ten atoms. The optical permittivity is from r²SCAN in VASP.", "check_against_measurements": {"summary": "This method failed its check, against internal photoemission from one group on 12 channels and photoemission from seven groups on silicon. Between channels, a change in the insulator's conduction edge over the channel's valence edge was 0.68 eV off (root mean square), where 0.5 was allowed and predicting no change gives 0.70. A change of insulator was 0.69 eV off for electrons, against 0.64, and 0.87 for holes, against 0.92. Without silica, both were about twice as far off as predicting no change. Against internal photoemission, the conduction edges of insulators other than silica lay 0.5 eV too low on silicon, on average, and 0.5 eV too high on germanium. Barriers for holes were 0.7 eV too high on average, and Al₂O₃'s and HfO₂'s on silicon 0.9 to 2.3 eV too high. Nine of the alloy channels weren't compared, SiGe among them. The channel's gap, which the barrier for electrons subtracts, is unchecked, as are the density, the permittivity and the bonds.", "properties": {}}, "caveats": ["By our own rule, a cell is partly crystallised if its cations' strongest Bragg peak is over half a perfect crystal's. Glassy ones have 0.15 to 0.4 of it, and some lie between.", "The hybrid's gaps of these glasses can miss those of real films by about 2 eV either way. Silica's is 9.9 eV against a measured 8.9 (Afanas'ev and Stesmans, 2000)."], "quench_ps": 15.0, "partly_crystallised": false, "density_g_cm3": 5.434, "optical_permittivity_zz": 4.121, "gap_ev": {"r2scan": 2.697, "hse06": 3.887, "dielectric_dependent_pbe0": 4.551, "dielectric_dependent_pbe0_with_vibrations": 4.297}, "cations": {"Zn": {"anions_around": 4.108, "median_bond_angstrom": 1.992}, "Zr": {"anions_around": 6.25, "median_bond_angstrom": 2.116}}, "largest_force_left_ev_angstrom": 0.01, "structure_from_learned_potential": {"lattice_angstrom": [[11.513, 0.0, 0.0], [0.0, 11.513, 0.0], [0.0, 0.0, 11.513]], "sites_fractional": [["Zr", 0.2013, 0.775, 0.0996], ["O", 0.5387, 0.2448, 0.9664], ["O", 0.7639, 0.0595, 0.2484], ["O", 0.6202, 0.7301, 0.9028], ["Zn", 0.6674, 0.6998, 0.2821], ["O", 0.0387, 0.5717, 0.2004], ["O", 0.2303, 0.7138, 0.6508], ["Zn", 0.8708, 0.1424, 0.901], ["Zn", 0.8984, 0.8876, 0.7147], ["Zr", 0.9149, 0.6943, 0.2052], ["Zr", 0.0605, 0.106, 0.6579], ["O", 0.6612, 0.853, 0.3701], ["O", 0.0725, 0.2185, 0.7908], ["Zn", 0.5801, 0.0727, 0.9663], ["O", 0.0427, 0.3677, 0.0278], ["Zn", 0.5142, 0.5232, 0.4388], ["O", 0.9652, 0.9465, 0.41], ["Zr", 0.757, 0.413, 0.2905], ["O", 0.8869, 0.4833, 0.4184], ["Zn", 0.1282, 0.5891, 0.6019], ["O", 0.773, 0.5717, 0.2173], ["O", 0.2063, 0.8407, 0.4134], ["O", 0.9677, 0.0959, 0.0409], ["Zn", 0.369, 0.8828, 0.4137], ["O", 0.5054, 0.0628, 0.8069], ["O", 0.6751, 0.2421, 0.6816], ["Zn", 0.7681, 0.7237, 0.982], ["O", 0.8196, 0.3024, 0.898], ["O", 0.3595, 0.2421, 0.1727], ["O", 0.5514, 0.6992, 0.166], ["Zn", 0.1118, 0.0252, 0.0077], ["Zn", 0.2323, 0.1863, 0.8352], ["O", 0.878, 0.0569, 0.752], ["O", 0.0562, 0.9312, 0.6731], ["Zn", 0.2059, 0.8811, 0.702], ["Zn", 0.2586, 0.3716, 0.2452], ["O", 0.5418, 0.7855, 0.6574], ["O", 0.2661, 0.0734, 0.3426], ["Zn", 0.2487, 0.6778, 0.3885], ["O", 0.4278, 0.249, 0.6283], ["Zr", 0.3733, 0.0563, 0.1748], ["Zr", 0.828, 0.6222, 0.5204], ["O", 0.1538, 0.6457, 0.9672], ["Zr", 0.4887, 0.2885, 0.2988], ["Zn", 0.5228, 0.8028, 0.0336], ["O", 0.3438, 0.8531, 0.7946], ["Zn", 0.1295, 0.506, 0.0654], ["O", 0.8167, 0.8216, 0.1166], ["Zn", 0.3798, 0.3394, 0.0194], ["O", 0.7207, 0.4961, 0.9373], ["Zn", 0.2933, 0.7013, 0.8769], ["Zn", 0.6861, 0.737, 0.7392], ["O", 0.7342, 0.046, 0.4815], ["O", 0.3988, 0.5941, 0.7991], ["O", 0.2755, 0.6725, 0.2251], ["O", 0.4158, 0.7201, 0.4587], ["Zn", 0.8422, 0.9833, 0.0985], ["Zn", 0.5847, 0.2704, 0.5421], ["O", 0.615, 0.3767, 0.4153], ["O", 0.263, 0.0949, 0.9773], ["O", 0.5152, 0.1593, 0.4277], ["O", 0.9068, 0.6303, 0.0264], ["O", 0.9749, 0.6375, 0.6095], ["O", 0.8413, 0.3328, 0.1484], ["Zn", 0.0118, 0.7405, 0.9331], ["Zr", 0.1167, 0.9454, 0.3127], ["O", 0.1744, 0.5386, 0.4426], ["O", 0.9332, 0.1611, 0.5426], ["O", 0.331, 0.3024, 0.4065], ["Zr", 0.4163, 0.5871, 0.152], ["Zr", 0.6085, 0.0248, 0.3433], ["O", 0.6537, 0.6205, 0.4447], ["Zn", 0.004, 0.2459, 0.1443], ["Zn", 0.7798, 0.1177, 0.632], ["Zn", 0.0472, 0.4856, 0.3426], ["O", 0.7375, 0.0852, 0.0075], ["O", 0.1587, 0.1825, 0.526], ["O", 0.0291, 0.112, 0.2704], ["O", 0.2336, 0.942, 0.1601], ["Zr", 0.3329, 0.136, 0.5302], ["O", 0.3642, 0.734, 0.0279], ["O", 0.4682, 0.9663, 0.0387], ["Zn", 0.5539, 0.5658, 0.8814], ["Zn", 0.819, 0.8708, 0.4538], ["O", 0.054, 0.8156, 0.2063], ["Zn", 0.8952, 0.33, 0.5067], ["Zn", 0.7149, 0.1946, 0.1363], ["O", 0.7894, 0.7996, 0.6056], ["O", 0.1819, 0.4391, 0.6697], ["O", 0.4088, 0.5119, 0.5729], ["Zr", 0.3958, 0.6759, 0.635], ["O", 0.6239, 0.3427, 0.1874], ["O", 0.9466, 0.4873, 0.8404], ["O", 0.5733, 0.4135, 0.7818], ["O", 0.4566, 0.9465, 0.2877], ["O", 0.3453, 0.3122, 0.851], ["O", 0.2492, 0.0773, 0.694], ["O", 0.0982, 0.3363, 0.2782], ["O", 0.1203, 0.8665, 0.9601], ["Zn", 0.6218, 0.3858, 0.0206], ["Zn", 0.2747, 0.416, 0.516], ["Zn", 0.15, 0.2036, 0.362], ["Zn", 0.0387, 0.3785, 0.7491], ["O", 0.7478, 0.5789, 0.6907], ["O", 0.4425, 0.4762, 0.2886], ["O", 0.8275, 0.2691, 0.3678], ["O", 0.2828, 0.4573, 0.1044], ["O", 0.8887, 0.3781, 0.6565], ["O", 0.8748, 0.7713, 0.8373], ["O", 0.5472, 0.1323, 0.2099], ["Zn", 0.9078, 0.624, 0.7613], ["Zn", 0.5854, 0.7734, 0.4943], ["O", 0.4858, 0.4896, 0.019], ["Zr", 0.7559, 0.4047, 0.7696], ["Zn", 0.3568, 0.9781, 0.904], ["Zr", 0.5108, 0.2488, 0.7877], ["Zn", 0.4715, 0.94, 0.6979], ["Zn", 0.3249, 0.4486, 0.7573], ["Zr", 0.8881, 0.4474, 0.0058], ["Zr", 0.8834, 0.1014, 0.3764], ["O", 0.8682, 0.7208, 0.3768], ["O", 0.4116, 0.9782, 0.5466]]}, "structure_after_r2scan": {"lattice_angstrom": [[11.545, -0.07, 0.253], [-0.07, 11.434, -0.128], [0.253, -0.128, 11.542]], "sites_fractional": [["Zr", 0.2014, 0.7724, 0.1025], ["O", 0.5358, 0.2467, 0.9634], ["O", 0.7682, 0.0595, 0.2479], ["O", 0.6233, 0.7284, 0.9031], ["Zn", 0.6643, 0.7031, 0.2769], ["O", 0.0361, 0.5711, 0.1999], ["O", 0.2274, 0.7151, 0.6556], ["Zn", 0.8739, 0.1413, 0.8999], ["Zn", 0.8988, 0.8848, 0.7193], ["Zr", 0.9144, 0.6952, 0.2061], ["Zr", 0.054, 0.1036, 0.6532], ["O", 0.6599, 0.8522, 0.3693], ["O", 0.068, 0.2161, 0.7873], ["Zn", 0.5821, 0.077, 0.9629], ["O", 0.0447, 0.3646, 0.0228], ["Zn", 0.5105, 0.5269, 0.4354], ["O", 0.9666, 0.9524, 0.4167], ["Zr", 0.7574, 0.4133, 0.2926], ["O", 0.8851, 0.4849, 0.4172], ["Zn", 0.1252, 0.5898, 0.6053], ["O", 0.7708, 0.5739, 0.224], ["O", 0.2072, 0.8411, 0.4145], ["O", 0.9651, 0.0951, 0.0389], ["Zn", 0.3714, 0.8771, 0.4136], ["O", 0.5073, 0.0641, 0.8045], ["O", 0.6734, 0.2452, 0.6777], ["Zn", 0.7693, 0.7166, 0.9816], ["O", 0.8218, 0.3019, 0.8951], ["O", 0.3635, 0.2393, 0.176], ["O", 0.5508, 0.7004, 0.1633], ["Zn", 0.1106, 0.0243, 0.0073], ["Zn", 0.2263, 0.1858, 0.8309], ["O", 0.8741, 0.0569, 0.7472], ["O", 0.0568, 0.9299, 0.6738], ["Zn", 0.2069, 0.8873, 0.7059], ["Zn", 0.2647, 0.3757, 0.2495], ["O", 0.5391, 0.7845, 0.6567], ["O", 0.2702, 0.0711, 0.3444], ["Zn", 0.2467, 0.6766, 0.3914], ["O", 0.4271, 0.2487, 0.6299], ["Zr", 0.3775, 0.0528, 0.1819], ["Zr", 0.8253, 0.6271, 0.5195], ["O", 0.1567, 0.6434, 0.9707], ["Zr", 0.4903, 0.2874, 0.2986], ["Zn", 0.5225, 0.8047, 0.0332], ["O", 0.3423, 0.8561, 0.7948], ["Zn", 0.1328, 0.5016, 0.0643], ["O", 0.8144, 0.8181, 0.1193], ["Zn", 0.3774, 0.3341, 0.0181], ["O", 0.7248, 0.4955, 0.9391], ["Zn", 0.2939, 0.7054, 0.8784], ["Zn", 0.6795, 0.7374, 0.7381], ["O", 0.7337, 0.0431, 0.4806], ["O", 0.3973, 0.5944, 0.7978], ["O", 0.2723, 0.6724, 0.2266], ["O", 0.4138, 0.715, 0.4591], ["Zn", 0.8391, 0.9804, 0.0955], ["Zn", 0.5841, 0.275, 0.5415], ["O", 0.6106, 0.3796, 0.4126], ["O", 0.2573, 0.0994, 0.97], ["O", 0.5169, 0.1611, 0.4273], ["O", 0.9071, 0.6274, 0.0297], ["O", 0.9723, 0.6368, 0.6034], ["O", 0.8455, 0.3309, 0.1502], ["Zn", 0.0156, 0.7355, 0.9353], ["Zr", 0.1188, 0.945, 0.3183], ["O", 0.1728, 0.5356, 0.443], ["O", 0.9318, 0.1649, 0.5402], ["O", 0.331, 0.2994, 0.4091], ["Zr", 0.4151, 0.5879, 0.1514], ["Zr", 0.61, 0.0246, 0.3434], ["O", 0.6532, 0.621, 0.4483], ["Zn", 0.0092, 0.2467, 0.1438], ["Zn", 0.7777, 0.1179, 0.631], ["Zn", 0.0478, 0.4881, 0.3416], ["O", 0.7371, 0.0824, 0.0064], ["O", 0.1588, 0.1779, 0.5242], ["O", 0.0352, 0.1117, 0.2694], ["O", 0.2374, 0.9409, 0.1601], ["Zr", 0.3334, 0.1351, 0.5301], ["O", 0.3658, 0.7321, 0.0285], ["O", 0.4685, 0.9681, 0.0359], ["Zn", 0.5494, 0.5663, 0.879], ["Zn", 0.8149, 0.8763, 0.459], ["O", 0.0543, 0.8162, 0.2117], ["Zn", 0.8944, 0.3336, 0.5062], ["Zn", 0.7202, 0.1945, 0.1362], ["O", 0.7887, 0.8021, 0.6113], ["O", 0.1817, 0.4404, 0.6696], ["O", 0.4056, 0.5101, 0.5742], ["Zr", 0.3919, 0.6761, 0.6378], ["O", 0.627, 0.3452, 0.1861], ["O", 0.9544, 0.4931, 0.8406], ["O", 0.5731, 0.4159, 0.7831], ["O", 0.461, 0.943, 0.2868], ["O", 0.3422, 0.3127, 0.8489], ["O", 0.2464, 0.075, 0.6887], ["O", 0.1025, 0.3365, 0.2783], ["O", 0.1237, 0.8628, 0.9652], ["Zn", 0.6202, 0.3882, 0.023], ["Zn", 0.2711, 0.4166, 0.5156], ["Zn", 0.1545, 0.2058, 0.3618], ["Zn", 0.0376, 0.3763, 0.7471], ["O", 0.7474, 0.5779, 0.6932], ["O", 0.4381, 0.4754, 0.2867], ["O", 0.8219, 0.2692, 0.3719], ["O", 0.283, 0.4547, 0.1048], ["O", 0.8907, 0.3794, 0.6584], ["O", 0.883, 0.7702, 0.8427], ["O", 0.5527, 0.1311, 0.2107], ["Zn", 0.9062, 0.6234, 0.758], ["Zn", 0.5823, 0.7734, 0.4934], ["O", 0.4859, 0.4896, 0.0174], ["Zr", 0.7546, 0.4054, 0.7709], ["Zn", 0.3598, 0.9831, 0.9059], ["Zr", 0.5076, 0.2496, 0.7863], ["Zn", 0.4708, 0.9421, 0.6934], ["Zn", 0.3247, 0.446, 0.7524], ["Zr", 0.8915, 0.4431, 0.0013], ["Zr", 0.8854, 0.1043, 0.3739], ["O", 0.8688, 0.7266, 0.3798], ["O", 0.4168, 0.9781, 0.5426]]}, "run_times": ["r²SCAN and HSE06 on the channel's crystal in our DFT code (8 atoms): 26 s on 16 vCPUs (Intel Xeon).", "melt, quench and vibrations of the glass with PET-MAD, 6 runs (122 atoms): 2,888 to 3,012 s each on 4 vCPUs (AMD EPYC).", "r²SCAN relaxation of the glass in our DFT code, 6 runs (122 atoms): 126 to 508 s each on 16 vCPUs (AMD EPYC).", "levels of the glass in our DFT code, once with HSE06 and twice with dielectric-dependent PBE0, 6 runs (122 atoms): 383 to 909 s each on 16 vCPUs (AMD EPYC, Intel Xeon).", "melt and quench of the insulator on the channel with PET-MAD, 10 runs (242 atoms): 646 to 1,428 s each on 16 vCPUs (AMD EPYC, Intel Xeon).", "r²SCAN relaxation of the stack in our DFT code, 10 runs (242 atoms): 159 to 606 s each on 16 vCPUs (AMD EPYC, Intel Xeon)."]}